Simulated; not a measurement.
{"series": "Cu(cyclo[CH2CH2CHCHCH2CHCHCH])(hfac)* → Cu(hfac)* + cyclo[CH2CH2CHCHCH2CHCHCH]* (hfac is hexafluoroacetylacetonate, C5HO2F6), on the clean faces of conductors", "what_changes": "the face", "about": "These values are gathered from the members' own records, and the series may have further members that aren't given here. A pair of members is compared in the methods that have both. The methods disagree on it if two put it in opposite orders, each by more than any stated margin, and it's otherwise too close to tell if one is within that margin. Signs are counted likewise. A percentage is null where the mean size is within the margin. Agreement between methods doesn't show that they're right.", "quantities": [{"quantity": "the reaction's energy, in eV", "methods_and_checks": ["Plane-wave PAW DFT. rev-vdW-DF2 made the structures and vibrations, from starts that learned potentials proposed, and r²SCAN+rVV10, optB88-vdW and RPBE are single points on those structures. optB88-vdW is close kin to rev-vdW-DF2, so their agreement shows little, and RPBE has no dispersion, so it binds large fragments too weakly. A star marks what is adsorbed. Each fragment is alone in its cell on a clean face, where a film that grows is crowded and rough. Energies are electronic, with no zero-point energy unless they say so. Against 9 binding energies of H, O and small molecules on Ru, Rh and Ir, derived from measurements, the mean absolute error was 0.33 eV (29% of the mean size) in rev-vdW-DF2, 0.49 (43%) in r²SCAN+rVV10, 0.33 (29%) in optB88-vdW and 0.29 (25%) in RPBE. In rev-vdW-DF2, all of them were too strong. RPBE's error is mostly that of NH₃ and two alkanes, which it binds too weakly or not at all. In rev-vdW-DF2, 7 differences between them of over 0.2 eV (0.61 on average) were 25% off, and 100% had the right sign. So rev-vdW-DF2 missed our pass mark (0.2 eV and 25%, with differences under 50% off and 85% right in sign). Trends between faces are barely tested. No measured case had a halogen, a precursor or a large ligand, or was on Mo or a compound. In all 26 whole reactions that were checked against tabulated enthalpies (of metal halides, carbonyls and RuO₄), all four methods put the way from the gaseous precursor to the film too far uphill, by a mean 1.6 to 1.9 eV a molecule (47% to 57% of the mean size). Their spread doesn't show this error, and how it's shared among the steps is unknown."], "members": [{"member": "Cu(111)", "rev-vdW-DF2": 0.1, "r²SCAN+rVV10": 0.15, "optB88-vdW": 0.22, "RPBE": -0.65}, {"member": "η₂-CuAl(001)", "rev-vdW-DF2": -0.2, "r²SCAN+rVV10": -0.05, "optB88-vdW": -0.2, "RPBE": -0.18}, {"member": "θ-CuAl₂(001)", "note": "Cu(cyclo[CH2CH2CHCHCH2CHCHCH])(hfac)* has a pose 0.33 eV lower in rev-vdW-DF2 that counts as broken, though its Cu–O distance is only 2.41 Å, so its energy depends on where a bond is taken to end.", "rev-vdW-DF2": -0.82, "r²SCAN+rVV10": -0.86, "optB88-vdW": -0.76, "RPBE": -0.66}, {"member": "θ-CuAl₂(101)", "rev-vdW-DF2": -0.46, "r²SCAN+rVV10": -0.49, "optB88-vdW": -0.36, "RPBE": -0.66}], "agreement": {"margin": 0.05, "all methods but RPBE": {"on_each_member's_sign": {"agree": 3, "disagree": 0, "too_close_to_tell": 1}, "on_each_pair's_order": {"agree": 6, "disagree": 0}}, "all methods": {"on_each_member's_sign": {"agree": 2, "disagree": 1, "too_close_to_tell": 1}, "on_each_pair's_order": {"agree": 2, "disagree": 1, "too_close_to_tell": 3}}, "r²SCAN+rVV10 against rev-vdW-DF2": {"on_each_member's_sign": {"agree": 3, "disagree": 0, "too_close_to_tell": 1}, "on_each_pair's_order": {"agree": 6, "disagree": 0}, "mean_difference": 0.0325, "mean_absolute_difference_as_percent_of_the_mean_size": 17.1, "mean_absolute_difference_in_changes_between_members_as_percent_of_their_mean_size": 21.5}, "optB88-vdW against rev-vdW-DF2": {"on_each_member's_sign": {"agree": 4, "disagree": 0}, "on_each_pair's_order": {"agree": 6, "disagree": 0}, "mean_difference": 0.07, "mean_absolute_difference_as_percent_of_the_mean_size": 17.7, "mean_absolute_difference_in_changes_between_members_as_percent_of_their_mean_size": 13.2}, "RPBE against rev-vdW-DF2": {"on_each_member's_sign": {"agree": 3, "disagree": 1}, "on_each_pair's_order": {"agree": 2, "disagree": 1, "too_close_to_tell": 3}, "mean_difference": -0.193, "mean_absolute_difference_as_percent_of_the_mean_size": 71.5, "mean_absolute_difference_in_changes_between_members_as_percent_of_their_mean_size": 97.7}}}, {"quantity": "the barrier, as the rise from the reactants to the highest of them, the top and the products, in eV", "methods_and_checks": ["Plane-wave PAW DFT. rev-vdW-DF2 made the structures and vibrations, from starts that learned potentials proposed, and r²SCAN+rVV10, optB88-vdW and RPBE are single points on those structures. optB88-vdW is close kin to rev-vdW-DF2, so their agreement shows little, and RPBE has no dispersion, so it binds large fragments too weakly. A star marks what is adsorbed. Each fragment is alone in its cell on a clean face, where a film that grows is crowded and rough. Energies are electronic, with no zero-point energy unless they say so. Against 15 barriers of small molecules on Ru, Rh, Ir and NiAl, derived from measurements (three are those of functionals that match molecular beams, one of them RPBE), the mean absolute error was 0.41 eV (46% of the mean size) in rev-vdW-DF2, 0.50 (55%) in r²SCAN+rVV10, 0.35 (39%) in optB88-vdW and 0.16 (18%) in RPBE. On average rev-vdW-DF2 put the 7 from the gas 0.56 eV (77%) too low, the 5 splittings on the surface 0.29 eV (31%) too low and the 3 recombinations 0.28 eV (22%) too high. In rev-vdW-DF2, 29 differences between them of over 0.2 eV (0.87 on average) were 58% off, and 86% had the right sign. So rev-vdW-DF2 missed our pass mark (0.2 eV and 25%, with differences under 50% off and 85% right in sign). RPBE met it. Trends between faces are barely tested. No measured case had a halogen, a precursor or a large ligand, or was on Mo or a silicide. In all 26 whole reactions that were checked against tabulated enthalpies (of metal halides, carbonyls and RuO₄), all four methods put the way from the gaseous precursor to the film too far uphill, by a mean 1.6 to 1.9 eV a molecule (47% to 57% of the mean size). Their spread doesn't show this error, and how it's shared among the steps is unknown."], "members": [{"member": "Cu(111)", "note": "On the lowest proposed path DFT found no saddle, and its start relaxed straight to the products.", "rev-vdW-DF2": 0.1, "r²SCAN+rVV10": 0.15, "optB88-vdW": 0.22, "RPBE": 0.05}, {"member": "η₂-CuAl(001)", "note": "On the lowest proposed path DFT found no saddle, and its products relaxed straight back to the reactants. The path may rise further, so the barrier is a lower bound for it. ", "rev-vdW-DF2": 0.21, "r²SCAN+rVV10": 0.27, "optB88-vdW": 0.19, "RPBE": 0.08}, {"member": "θ-CuAl₂(001)", "note": "Further bonds part past its top. Cu(cyclo[CH2CH2CHCHCH2CHCHCH])(hfac)* has a pose 0.33 eV lower in rev-vdW-DF2 that counts as broken, though its Cu–O distance is only 2.41 Å, so its energy depends on where a bond is taken to end. On a rigid slab the saddle has no imaginary mode, so its lowest one is left out of the rates.", "rev-vdW-DF2": 1.21, "r²SCAN+rVV10": 1.3, "optB88-vdW": 1.14, "RPBE": 1.1}, {"member": "θ-CuAl₂(101)", "rev-vdW-DF2": 0.29, "r²SCAN+rVV10": 0.39, "optB88-vdW": 0.29, "RPBE": 0.1}], "agreement": {"margin": 0.05, "all methods but RPBE": {"on_each_member's_sign": {"agree": 4, "disagree": 0}, "on_each_pair's_order": {"agree": 5, "disagree": 0, "too_close_to_tell": 1}}, "all methods": {"on_each_member's_sign": {"agree": 3, "disagree": 0, "too_close_to_tell": 1}, "on_each_pair's_order": {"agree": 3, "disagree": 0, "too_close_to_tell": 3}}, "r²SCAN+rVV10 against rev-vdW-DF2": {"on_each_member's_sign": {"agree": 4, "disagree": 0}, "on_each_pair's_order": {"agree": 6, "disagree": 0}, "mean_difference": 0.075, "mean_absolute_difference_as_percent_of_the_mean_size": 16.6, "mean_absolute_difference_in_changes_between_members_as_percent_of_their_mean_size": 5.3}, "optB88-vdW against rev-vdW-DF2": {"on_each_member's_sign": {"agree": 4, "disagree": 0}, "on_each_pair's_order": {"agree": 5, "disagree": 0, "too_close_to_tell": 1}, "mean_difference": 0.0075, "mean_absolute_difference_as_percent_of_the_mean_size": 11.6, "mean_absolute_difference_in_changes_between_members_as_percent_of_their_mean_size": 17.3}, "RPBE against rev-vdW-DF2": {"on_each_member's_sign": {"agree": 3, "disagree": 0, "too_close_to_tell": 1}, "on_each_pair's_order": {"agree": 3, "disagree": 0, "too_close_to_tell": 3}, "mean_difference": -0.12, "mean_absolute_difference_as_percent_of_the_mean_size": 26.5, "mean_absolute_difference_in_changes_between_members_as_percent_of_their_mean_size": 12.9}}}]}